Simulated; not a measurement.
{"formula": "C7H11NO4", "space_group": "P2_1", "property": "electric field gradients and quadrupole couplings", "method": {"name": "r²SCAN+rVV10", "program": "dft", "known_error": "In our tests on 74 crystals, 83 quadrupole couplings of various elements lay typically 10% from the measured ones, and within 25% four times in five, though small ones can be far off."}, "notes": ["The gradients are for atoms at rest. Vzz is the tensor's principal value of largest size. A coupling is the size of eQVzz/h, for the isotope's tabulated quadrupole moment Q (Stone, IAEA, INDC(NDS)-0833, 2021). A site's number counts its element's sites in the structure's order.", "Our tests had no ²H, and no ¹⁴N in a molecule. Where water or a CH₃, NH₃ or NH₄ group turns, a measured coupling is an average, and can be far smaller.", "The remaining notes are on the crystal's structure and ground state.", "In a crystal of molecules, the gap in r²SCAN+rVV10 was typically 35 to 45% narrower than by G₀W₀ in our tests."], "caution": "Some of these results are doubtful; see the notes after them.", "structure": {"cell": {"a": 4.596, "b": 14.447, "c": 5.413, "beta": 98.86}, "sites": [["C", "2a", 0.0196, 0, 0.1119], ["C", "2a", 0.0306, 0.7065, 0.3645], ["C", "2a", 0.0753, 0.4145, 0.0478], ["C", "2a", 0.0972, 0.2396, 0.8982], ["C", "2a", 0.1527, 0.3436, 0.8595], ["C", "2a", 0.1745, 0.9607, 0.3607], ["C", "2a", 0.2002, 0.7922, 0.4717], ["H", "2a", 0.0773, 0.7327, 0.9843], ["H", "2a", 0.1141, 0.8891, 0.8718], ["H", "2a", 0.1215, 1.0006, 0.5195], ["H", "2a", 0.1655, 0.0453, 0.0268], ["H", "2a", 0.1538, 0.195, 0.5306], ["H", "2a", 0.233, 0.6013, 0.534], ["H", "2a", 0.2546, 0.4292, 0.1988], ["H", "2a", 0.3148, 0.585, 0.989], ["H", "2a", 0.3781, 0.3527, 0.8207], ["H", "2a", 0.4133, 0.9601, 0.369], ["H", "2a", 0.4371, 0.219, 0.153], ["O", "2a", 0.2064, 0.6271, 0.3645], ["O", "2a", 0.2308, 0.5521, 0.8378], ["O", "2a", 0.3484, 0.1888, 0.996], ["O", "2a", 0.4249, 0.7947, 0.6296], ["N", "2a", 0.0634, 0.8661, 0.3609]], "relaxed_in": "r²SCAN+rVV10", "starting_structure": "a measured one from the Crystallography Open Database"}, "values": {"sites": {"C1": {"Vzz_1e21_V_per_m2": 3.82, "asymmetry": 0.55}, "C2": {"Vzz_1e21_V_per_m2": 2.97, "asymmetry": 0.27}, "C3": {"Vzz_1e21_V_per_m2": 0.83, "asymmetry": 0.85}, "C4": {"Vzz_1e21_V_per_m2": 2.71, "asymmetry": 0.37}, "C5": {"Vzz_1e21_V_per_m2": 2.89, "asymmetry": 0.15}, "C6": {"Vzz_1e21_V_per_m2": 3.18, "asymmetry": 0.27}, "C7": {"Vzz_1e21_V_per_m2": 3.6, "asymmetry": 0.52}, "H1": {"Vzz_1e21_V_per_m2": 2.52, "asymmetry": 0.05, "isotope": "2H", "quadrupole_coupling_size_MHz": 0.174, "highest_NQR_line_MHz": 0.133}, "H2": {"Vzz_1e21_V_per_m2": 2.67, "asymmetry": 0.02, "isotope": "2H", "quadrupole_coupling_size_MHz": 0.184, "highest_NQR_line_MHz": 0.139}, "H3": {"Vzz_1e21_V_per_m2": 2.66, "asymmetry": 0.05, "isotope": "2H", "quadrupole_coupling_size_MHz": 0.184, "highest_NQR_line_MHz": 0.14}, "H4": {"Vzz_1e21_V_per_m2": 2.61, "asymmetry": 0.07, "isotope": "2H", "quadrupole_coupling_size_MHz": 0.18, "highest_NQR_line_MHz": 0.138}, "H5": {"Vzz_1e21_V_per_m2": 2.5, "asymmetry": 0.07, "isotope": "2H", "quadrupole_coupling_size_MHz": 0.173, "highest_NQR_line_MHz": 0.133}, "H6": {"Vzz_1e21_V_per_m2": 3.37, "asymmetry": 0.16, "isotope": "2H", "quadrupole_coupling_size_MHz": 0.233, "highest_NQR_line_MHz": 0.184}, "H7": {"Vzz_1e21_V_per_m2": 2.81, "asymmetry": 0.01, "isotope": "2H", "quadrupole_coupling_size_MHz": 0.194, "highest_NQR_line_MHz": 0.146}, "H8": {"Vzz_1e21_V_per_m2": 3.82, "asymmetry": 0.11, "isotope": "2H", "quadrupole_coupling_size_MHz": 0.264, "highest_NQR_line_MHz": 0.205}, "H9": {"Vzz_1e21_V_per_m2": 2.68, "asymmetry": 0.03, "isotope": "2H", "quadrupole_coupling_size_MHz": 0.185, "highest_NQR_line_MHz": 0.14}, "H10": {"Vzz_1e21_V_per_m2": 2.7, "asymmetry": 0.06, "isotope": "2H", "quadrupole_coupling_size_MHz": 0.186, "highest_NQR_line_MHz": 0.142}, "H11": {"Vzz_1e21_V_per_m2": 3.12, "asymmetry": 0.19, "isotope": "2H", "quadrupole_coupling_size_MHz": 0.215, "highest_NQR_line_MHz": 0.172}, "O1": {"Vzz_1e21_V_per_m2": -16.8, "asymmetry": 0.93, "isotope": "17O", "quadrupole_coupling_size_MHz": 10.4, "highest_NQR_line_MHz": 2.77}, "O2": {"Vzz_1e21_V_per_m2": -16.6, "asymmetry": 0.85, "isotope": "17O", "quadrupole_coupling_size_MHz": 10.3, "highest_NQR_line_MHz": 2.79}, "O3": {"Vzz_1e21_V_per_m2": -16.2, "asymmetry": 0.99, "isotope": "17O", "quadrupole_coupling_size_MHz": 10.0, "highest_NQR_line_MHz": 2.66}, "O4": {"Vzz_1e21_V_per_m2": -13.0, "asymmetry": 0.5, "isotope": "17O", "quadrupole_coupling_size_MHz": 8.04, "highest_NQR_line_MHz": 2.31}, "N": {"Vzz_1e21_V_per_m2": -7.51, "asymmetry": 0.2, "Vzz_axis": "at 82° to its shortest bond (to C)", "isotope": "14N", "quadrupole_coupling_size_MHz": 3.71, "highest_NQR_line_MHz": 2.97}}}, "ground_state": {"method": "r²SCAN+rVV10", "program": "dft", "energy_above_hull_meV_per_atom": 184, "magnetic_order": "none"}, "notes_on_the_results": {"notes": ["By Löwdin's projections, N's p orbital along the axis of Vzz holds 1.56 electrons, and the two across it 1.18 each on average. These counts move charge from anions to cations, so they compare only between sites with like neighbours, and to about 0.03 electron. In our tests such counts followed large changes of a gradient, but not always those of about 10%.", "Where the asymmetry is near 1, Vzz's sign and axis say little."]}, "run_times": {"this_property": ["r²SCAN+rVV10 single point with electric field gradients (46 atoms, 112 k-points): 37 s on 16 vCPUs (Intel Xeon).", "r²SCAN+rVV10 single point (46 atoms, 112 k-points): 57 s on 16 vCPUs (Intel Xeon).", "Together these used 25 vCPU-minutes."]}}